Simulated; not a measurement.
{"property": "migration barrier of a dopant or an impurity", "host": "TiO2", "host_structure": "anatase", "guest": "Mg", "defect": "interstitial Mg", "charge": 2, "unpaired_electrons": 0, "choice_of_charge": "Only this charge was tried. It needn't be the stable one at a given Fermi level.", "definition": "The highest point of the lowest path that was found on which the guest can travel without end in at least one direction, counted from the defect's lowest form (a form is a relaxed local minimum), at a fixed charge and spin. As for diffusion in equilibrium, the path needn't pass through that form, though a guest that starts there has to get out of it first. The guest may take a host atom's site while that atom stays beside it (within 3.3 Å for the lowest form, unless the path has a lower one, and about 4.7 Å on the way, or 0.3 Å more in the larger cell). It leaves out the energy to form the defect, and any trapping at others.", "method": "Plane-wave PAW DFT in our DFT code, on the host's r²SCAN lattice, with the supercell fixed and all atoms free. Forms were relaxed from many starts and joined by climbing-image elastic bands, in r²SCAN at 420 eV, in 96 sites with one mean-value k-point. The search then went on from its low forms and hops in 216 sites with one mean-value k-point. In all it took 72 relaxations and 44 bands in r²SCAN. r²SCAN's barrier is from single points on the deciding structures, at 520 eV with 2×2×2 k-points. HSE06's adds to each of those the change from r²SCAN to HSE06 in the 96-site cell, where both relaxed the forms and the bands. HSE06 had no search of its own. The barrier has no spin polarisation. Single points at 420 eV, with the searches' k-points, then tested the lowest form and the highest saddle against r²SCAN's triplet and, if that lay under 2.5 eV above, against a start with opposite spins. Warnings about magnetism can come from those. A charged cell has a uniform background, and no correction, which would nearly cancel in a barrier. There is no zero-point, thermal, spin–orbit or added dispersion term.", "known_errors": "Against measured barriers of interstitials, r²SCAN missed 13 in covalent semiconductors, mostly silicon, by 0.11 eV on average (at worst 0.75 too low); 5 of H, Li and He in TiO₂, SnO₂ and In₂O₃ by 0.42 eV on average (at worst 1.15 too low); and 10 loosely measured ones, most in nitrides, by 0.43 eV on average (at worst 1.15 too low). HSE06 did about as well. None was of a halogen or in HfO₂, ZrO₂ or Al₂O₃, and a measured barrier can include trapping or be along a harder direction. The search can miss a lower form or path. A second one, with other random starts and twice the effort, moved 3 of 97 barriers by over 0.1 eV. VASP, on the same structures, came within 0.02 eV of 18 r²SCAN barriers of closed-shell defects in hosts with a gap, on average, and 0.11 at worst.", "migration_barrier_eV": {"r2SCAN": 0.63, "HSE06": 0.63}, "r2SCAN_barrier_is_for_travel": "in all three dimensions", "directions": {"about": "These are r²SCAN's as relaxed, and those by extent count from form A. Directions and planes are in the conventional cell, and stand for their equivalents, which together may span more dimensions than one path does. All but the lowest had a lighter search, and so are upper bounds.", "r2SCAN_barriers_by_extent_of_travel_eV": {"in all three dimensions": 0.63}}, "path": {"about": "Structures and energies here are r²SCAN's as relaxed, before the final single points, and energies count from form A. A letter stands for all of a form's copies by symmetry, and a hop may be taken either way. Up to five of the lowest forms are listed, with those on the path. Other atoms than those named may lie well off their sites.", "forms": {"A": {"r2SCAN_energy_eV": 0.0, "is": "Mg between the sites. Nearest to the guest are 5 O at 1.93 to 2.11 Å."}, "B": {"r2SCAN_energy_eV": 0.6, "is": "Mg between the sites. Nearest to the guest are 6 O at 1.93 to 2.09 Å."}, "C": {"r2SCAN_energy_eV": 0.69, "is": "Mg on a site of Ti, with a displaced Ti atom 2.8 Å from it. Nearest to the guest are 6 O at 1.93 to 2.15 Å."}}, "hops": [{"hop": 1, "between": ["A", "A"], "largest_moves": "Mg by 2.4 Å", "r2SCAN_energies_along_it_eV": [0.0, 0.38, 0.63, 0.63, 0.29, 0.0], "is_the_highest": true}], "a_sequence_of_hops_that_repeats": [1], "at_the_highest_saddle": "Nearest to the guest are 4 O at 1.92 to 1.99 Å and 2 O at 2.30 Å."}, "r2SCAN_as_relaxed_by_sites_in_the_supercell_eV": {"96": 0.62, "216": 0.63, "96, for the larger cell's form and saddle": 0.62}, "structures": {"about": "The cells are the host's r²SCAN ones. The atoms are those within 4.5 Å of the guest, in Å from it, as r²SCAN relaxed them. The saddle needn't lie beside the lowest form.", "space_group": "I4_1/amd (141)", "conventional_cell_ang": [[3.778, 0.0, 0.0], [0.0, 3.778, 0.0], [0.0, 0.0, 9.583]], "supercell_ang": [[0.0, 11.334, -9.583], [-11.334, 0.0, -9.583], [-11.334, 0.0, 9.583]], "lowest_form": ["Mg 0.00 0.00 0.00", "O 1.93 0.00 -0.09", "O -1.93 0.00 -0.09", "O 0.00 1.77 -0.84", "O 0.00 -1.77 -0.84", "O 0.00 0.00 2.11", "Ti 2.02 0.00 1.95", "Ti -2.02 0.00 1.95", "Ti 2.01 1.98 -0.50", "Ti -2.01 1.98 -0.50", "Ti 2.01 -1.98 -0.50", "Ti -2.01 -1.98 -0.50", "O 1.95 1.89 1.49", "O -1.95 1.89 1.49", "O 1.95 -1.90 1.49", "O -1.95 -1.90 1.49", "O 0.00 0.00 -3.24", "Ti 0.00 1.91 -2.87", "Ti 0.00 -1.91 -2.87", "O -1.90 1.93 -2.45", "O 1.90 1.93 -2.45", "O 1.90 -1.94 -2.45", "O -1.90 -1.94 -2.45", "O 1.88 3.79 -0.10", "Ti 0.00 0.00 4.24", "O -1.88 3.79 -0.10", "O -1.88 -3.80 -0.10", "O 1.88 -3.80 -0.10", "O -1.89 0.00 3.85", "O 1.89 0.00 3.85", "O 3.82 1.90 -0.89", "O -3.82 1.90 -0.89", "O 3.82 -1.90 -0.89", "O -3.82 -1.90 -0.89", "O 0.00 3.76 2.30", "O 0.00 -3.76 2.30", "O 3.84 0.00 2.31", "O -3.84 0.00 2.31"], "highest_saddle": ["Mg 0.00 0.00 0.00", "O 0.00 -1.28 1.42", "O 0.00 0.75 -1.79", "O -1.79 0.65 0.57", "O 1.79 0.65 0.57", "O -1.72 -1.20 -0.93", "O 1.72 -1.20 -0.93", "Ti 2.08 0.72 -1.50", "Ti -2.08 0.72 -1.50", "Ti -2.06 -1.33 1.09", "Ti 2.06 -1.33 1.09", "O 0.00 2.50 1.37", "Ti 1.91 2.56 1.01", "Ti -1.91 2.56 1.01", "O 2.00 2.54 -1.00", "O -2.00 2.54 -1.00", "Ti 0.00 -1.26 3.38", "O 0.00 -3.15 -1.79", "O -1.98 -3.13 0.61", "O 1.98 -3.13 0.61", "O -1.93 -1.27 3.00", "O 1.93 -1.27 3.00", "Ti 0.00 0.68 -3.74", "O 0.00 0.64 3.77", "Ti -1.88 -3.10 -1.40", "Ti 1.88 -3.10 -1.40", "O 1.93 0.67 -3.39", "O -1.93 0.67 -3.39", "Ti 0.00 2.55 3.38", "O -3.85 -1.18 1.40", "O 3.85 -1.18 1.40", "O -3.86 0.58 -1.80", "O 3.86 0.58 -1.80", "O 0.00 -1.22 -4.16", "O 1.89 2.56 2.97", "O -1.89 2.56 2.97"]}, "warnings_in_any_run_including_those_set_aside": {"cutoff_below_recommended": "The cutoff of 420 eV is below the recommended 500 eV.", "neb_end_point": "The last end point is at least 0.598 eV higher than another geometry on the same side of the energy maximum, so the barrier from this end point is underestimated.", "lost_moment": "An atom or the cell lost its initial magnetic moment."}, "run_times": ["a first look at one charge, with several r²SCAN relaxations side by side, in our DFT code (97 atoms): 168 s on 16 vCPUs (AMD EPYC).", "a stretch of the search, which is many r²SCAN relaxations and elastic bands, in our DFT code, 2 runs (97 to 217 atoms): 1,327 to 5,622 s each on 16 vCPUs (AMD EPYC).", "r²SCAN single point, in our DFT code, 2 runs (97 atoms): 29 to 35 s each on 16 vCPUs (AMD EPYC).", "r²SCAN single point, at the higher cutoff and on the finer mesh, in our DFT code, 2 runs (217 atoms): 204 to 217 s each on 16 vCPUs (AMD EPYC).", "relaxations in r²SCAN and then in HSE06, in our DFT code (97 atoms): 101 s on 16 vCPUs (AMD EPYC).", "elastic bands in r²SCAN and then in HSE06, with their ends' relaxations, in our DFT code (97 atoms): 420 s on 16 vCPUs (AMD EPYC).", "HSE06 single point, in our DFT code (97 atoms): 79 s on 16 vCPUs (AMD EPYC).", "r²SCAN single points that test a closed shell against spin-polarised states, in our DFT code, 3 runs (97 to 217 atoms): 58 to 296 s each on 16 vCPUs (AMD EPYC)."]}